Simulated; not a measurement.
{"formula": "LiLaNiP2", "space_group": "P4/nmm", "property": "relaxed structure and formation energy", "method": {"name": "r²SCAN", "program": "dft", "known_error": "On compounds other than oxides and halides in our tests, it missed measured formation enthalpies by 0.06 eV per atom and volumes by 1.6% on average. Its competing phases and elements may have used any of our builds. Put on one zero, their energies agreed within 0.13 meV per atom in nine of ten, but about one magnetic run in fifty ended in another state."}, "notes": ["A learned potential took the relaxation's first steps, and DFT finished it. No distortion of lower symmetry was looked for, except any that an order of spins or orbitals brings, so the crystal may be unstable against one.", "The hull is built from a list of measured and predicted phases of these elements, in the same method. Most of those were relaxed by a learned potential and then loosely by DFT, which in a few left the potential's cell as it was.", "In our tests the cohesive energies of 22 transition metals missed by 0.4 eV per atom on average, and a compound carries its elements' errors in proportion.", "The states at the Fermi level are averaged over about 0.1 eV.", "A label such as P1 counts that element's sites, in the structure's order.", "Our list of phases has no other structure of this formula, so none was compared."], "structure": {"origin_choice": 2, "cell": {"a": 4.176, "c": 9.711}, "sites": [["Li", "2a", 0.75, 0.25, 0], ["La", "2c", 0.25, 0.25, 0.2677], ["Ni", "2c", 0.25, 0.25, 0.5966], ["P", "2b", 0.75, 0.25, 0.5], ["P", "2c", 0.25, 0.25, 0.8441]], "relaxed_in": "r²SCAN", "before_relaxation": {"source": "a guess, made by putting other elements into another crystal's structure, and relaxing or resizing it with learned potentials", "space_group": "P4/nmm", "origin_choice": 2, "cell": {"a": 4.173, "c": 9.697}, "sites": [["Li", "2a", 0.75, 0.25, 0], ["La", "2c", 0.25, 0.25, 0.2676], ["Ni", "2c", 0.25, 0.25, 0.5972], ["P", "2b", 0.75, 0.25, 0.5], ["P", "2c", 0.25, 0.25, 0.8435]]}}, "values": {"formation_energy_eV_per_atom": -1.139, "energy_above_hull_meV_per_atom": 22, "cohesive_energy_eV_per_atom": 4.53, "band_gap_eV": 0.0, "states_at_fermi_level_per_eV_per_atom": 0.25, "unenhanced_sommerfeld_coefficient_mJ_per_K2_per_mol_of_atoms": 0.6, "density_g_per_cm3": 5.23, "volume_Å3_per_atom": 16.93, "magnetic_order": "none", "dimensions_of_bonding": 3, "is_polar": false, "nearest_neighbours_Å": {"Ni–P": 2.29, "Li–P": 2.58, "La–P": 3.07}, "neighbours": {"Li": "4 P at 2.58 Å, 4 Li at 2.95 Å and 4 La at 3.33 Å [LiP₄ tetrahedron]", "La": "8 P (4 at 3.07 and 4 at 3.15 Å), 5 Ni (1 at 3.19 and 4 at 3.23 Å) and 4 Li at 3.33 Å", "Ni": "5 P (4 at 2.29 and 1 at 2.40 Å) and 5 La (1 at 3.19 and 4 at 3.23 Å) [distorted NiP₅ square pyramid]", "P1": "4 Ni at 2.29 Å and 4 La at 3.07 Å", "P2": "1 Ni at 2.40 Å, 4 Li at 2.58 Å and 4 La at 3.15 Å"}, "shortest_distances_of_other_pairs_Å": {"Ni–Ni": 3.5}, "lowest_mixture_of_other_formulas": [{"formula": "LiNiP", "space_group": "Pnma", "share_of_atoms": 0.6, "formation_energy_eV_per_atom": -0.72, "structure_is_by_analogy": true}, {"formula": "LaP", "space_group": "Fm-3m", "share_of_atoms": 0.4, "formation_energy_eV_per_atom": -1.823, "structure_is_from": "the Materials Project"}], "energy_above_that_mixture_meV_per_atom": 22}, "notes_on_the_results": {"notes": ["Through its 4 P, Li shares edges with 4 Li and 4 La, and corners with 4 Li (Li–P–Li 108°), 8 La and 4 Ni. Through its 8 P, La shares faces with 4 La and 5 Ni, edges with 4 Li and 4 La, and corners with 8 Li, 4 La and 4 Ni. Through its 5 P, Ni shares faces with 5 La, edges with 4 Ni, and corners with 4 Li, 4 La and 4 Ni (Ni–P–Ni 132°).", "The formation energy is relative to bcc Li, double hcp La, ferromagnetic fcc Ni and black P (measured enthalpies usually start from red P or else from white P, which lies higher).", "The relaxed crystal is itself among the listed phases, one built by analogy with a form of LaNiPdP₂.", "No lower state came from starting with parallel or opposed spins.", "It has no gap, as the valence and conduction bands overlap, by at least 0.48 eV."]}, "run_times": {"relaxation_and_ground_state": ["The learned potential PET-OMat, first guess at the structure, which DFT may not use (10 atoms): 11 s on 4 vCPUs (AMD EPYC).", "r²SCAN single point, 10 runs: from 8 s (10 atoms, 196 k-points, light settings) to 27 s (20 atoms, 98 k-points, spin-polarised, light settings) on 4 vCPUs (Intel Xeon), summing to 3.0 min.", "r²SCAN single point, 2 runs (20 atoms, 108 k-points, spin-polarised, light settings): 11 to 18 s each on 16 vCPUs (Intel Xeon).", "r²SCAN relaxation (10 atoms, 256 k-points, 5 steps): 9 s on 16 vCPUs (Intel Xeon).", "r²SCAN single point with band energies, 2 runs (10 atoms, 256 k-points): 9 s (bands at 144 k-points) and 17 s (bands at 416 k-points) on 16 vCPUs (Intel Xeon).", "r²SCAN single point with band energies, 2 runs (10 atoms, 256 k-points): 13 s (bands at 7 k-points) and 21 s (bands at 28 k-points) on 4 vCPUs (Intel Xeon).", "Together these used 32 vCPU-minutes."]}}